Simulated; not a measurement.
{"material": "amorphous Nb₀.₇Ta₀.₃O₂.₁₄N₀.₂₄ on 4H-SiC", "family": "amorphous insulators on GaN and silicon carbide", "design": {"channel": "4H-SiC", "host": "Nb", "guest": "Ta", "share": 0.3, "nitrogen": 0.1}, "what": "one periodic stack of amorphous Nb₀.₇Ta₀.₃O₂.₁₄N₀.₂₄ and 4H-SiC(0001), with two interfaces", "formula": "Nb19Ta8C120H24N7O69Si120", "method": "Quenched from the melt with the learned potential PET-MAD, and partly relaxed in r²SCAN with the channel's inner planes held. The barriers use this stack's line-up, HSE06 edges for the channel, and dielectric-dependent PBE0 edges for the vibrating glass. The channel is two mirrored halves, whose backs are capped with hydrogen and face each other across a gap.", "check_against_measurements": {"summary": "Barriers for holes were compared with 18 photoemission values from three groups, mostly of simple oxides on GaN. A change of insulator within one group's values was 0.63 eV off, against 1.03 eV for predicting no change, but among the metal oxides alone it was hardly better than predicting no change. Barriers for electrons failed the same check (1.6 eV off, no better than no change), and oxynitrides, the interface's own dipole and the other properties are unchecked.", "properties": {"barrier for holes": {"bar": "missed, with an error in a change of 0.63 eV, where 0.5 was allowed and predicting no change gives 1.03", "least_change_taken_as_resolved": "0.65 eV"}}, "failed": {"barrier for electrons": "an error in a change of 1.63 eV, against a bar of 0.50 and 1.60 for predicting no change"}}, "known_limit": "Against 12 measured cases on GaN and SiC, ten of this method's conduction edges were within about 0.8 eV, as often high as low. MgO's was about 3 eV too low, and that of an oxide of Al and Ti 1.5 eV too high. So a change in the barrier for electrons between insulators was no better than predicting none.", "caveats": ["By our own rule, a cell is partly crystallised if its cations' strongest Bragg peak is over half a perfect crystal's. Glassy ones have 0.15 to 0.4 of it, and some lie between.", "The hybrid's gaps of these glasses can miss those of real films by about 2 eV either way. Silica's is 9.9 eV against a measured 8.9 (Afanas'ev and Stesmans, 2000), and MgO's barriers on GaN are 2.3 eV for holes and 0.1 for electrons, against a measured 1.2 and 2.8 (Supardan and colleagues, 2019)."], "quench_ps": 13.8, "partly_crystallised": false, "strongest_bragg_peak_of_the_cations": 0.237, "barriers_ev": {"electrons": 0.002, "holes": 1.31}, "r2scan_gap_at_one_k_point_ev": 2.053, "largest_force_left_ev_angstrom": 0.044, "structure_from_learned_potential": {"lattice_angstrom": [[9.228, 5.328, 0.0], [-9.228, 5.328, 0.0], [0.0, 0.0, 47.861]], "sites_fractional": [["Si", 0.9984, 0.499, 0.5731], ["Si", 0.1656, 0.8335, 0.5717], ["Si", 0.9986, 0.9987, 0.5729], ["Si", 0.1684, 0.3392, 0.5729], ["Si", 0.3361, 0.6699, 0.5727], ["Si", 0.3351, 0.1699, 0.5726], ["Si", 0.4984, 0.5007, 0.5723], ["Si", 0.6671, 0.8379, 0.5733], ["Si", 0.4992, 0.9989, 0.5729], ["Si", 0.6649, 0.3355, 0.5727], ["Si", 0.8354, 0.6681, 0.5727], ["Si", 0.8371, 0.1692, 0.5731], ["C", 0.1667, 0.6665, 0.5601], ["C", 0.3335, 0.0014, 0.5598], ["C", 0.1659, 0.1683, 0.5607], ["C", 0.334, 0.5031, 0.559], ["C", 0.5006, 0.8347, 0.559], ["C", 0.4999, 0.3353, 0.5587], ["C", 0.6673, 0.6692, 0.5605], ["C", 0.8345, 0.0018, 0.5595], ["C", 0.6675, 0.1678, 0.5607], ["C", 0.8331, 0.5005, 0.5597], ["C", 0.0004, 0.835, 0.5588], ["C", 0.0007, 0.3349, 0.5593], ["Si", 0.1665, 0.6662, 0.5203], ["Si", 0.3335, 0.0004, 0.5202], ["Si", 0.1663, 0.1669, 0.5205], ["Si", 0.3334, 0.5006, 0.52], ["Si", 0.5001, 0.8334, 0.52], ["Si", 0.5, 0.3337, 0.5198], ["Si", 0.6667, 0.6672, 0.5205], ["Si", 0.8335, 0.0003, 0.5202], ["Si", 0.6669, 0.1668, 0.5206], ["Si", 0.8332, 0.5, 0.5202], ["Si", 0.9999, 0.8338, 0.5198], ["Si", 1.0, 0.3335, 0.5201], ["C", 0.1667, 0.5, 0.5069], ["C", 0.3333, 0.8333, 0.5069], ["C", 0.1667, 1.0, 0.5069], ["C", 0.3333, 0.3333, 0.5069], ["C", 0.5, 0.6667, 0.5069], ["C", 0.5, 0.1667, 0.5069], ["C", 0.6667, 0.5, 0.5069], ["C", 0.8333, 0.8333, 0.5069], ["C", 0.6667, 1.0, 0.5069], ["C", 0.8333, 0.3333, 0.5069], ["C", 0.0, 0.6667, 0.5069], ["C", 0.0, 0.1667, 0.5069], ["Si", 0.1667, 0.5, 0.4674], ["Si", 0.3333, 0.8333, 0.4674], ["Si", 0.1667, 1.0, 0.4674], ["Si", 0.3333, 0.3333, 0.4674], ["Si", 0.5, 0.6667, 0.4674], ["Si", 0.5, 0.1667, 0.4674], ["Si", 0.6667, 0.5, 0.4674], ["Si", 0.8333, 0.8333, 0.4674], ["Si", 0.6667, 1.0, 0.4674], ["Si", 0.8333, 0.3333, 0.4674], ["Si", 0.0, 0.6667, 0.4674], ["Si", 0.0, 0.1667, 0.4674], ["C", 0.1667, 0.6667, 0.4542], ["C", 0.3333, 0.0, 0.4542], ["C", 0.1667, 0.1667, 0.4542], ["C", 0.3333, 0.5, 0.4542], ["C", 0.5, 0.8333, 0.4542], ["C", 0.5, 0.3333, 0.4542], ["C", 0.6667, 0.6667, 0.4542], ["C", 0.8333, 0.0, 0.4542], ["C", 0.6667, 0.1667, 0.4542], ["C", 0.8333, 0.5, 0.4542], ["C", 0.0, 0.8333, 0.4542], ["C", 0.0, 0.3333, 0.4542], ["Si", 0.1667, 0.6667, 0.4147], ["Si", 0.3333, 0.0, 0.4147], ["Si", 0.1667, 0.1667, 0.4147], ["Si", 0.3333, 0.5, 0.4147], ["Si", 0.5, 0.8333, 0.4147], ["Si", 0.5, 0.3333, 0.4147], ["Si", 0.6667, 0.6667, 0.4147], ["Si", 0.8333, 0.0, 0.4147], ["Si", 0.6667, 0.1667, 0.4147], ["Si", 0.8333, 0.5, 0.4147], ["Si", 0.0, 0.8333, 0.4147], ["Si", 0.0, 0.3333, 0.4147], ["C", 1.0, 0.5, 0.4017], ["C", 0.1667, 0.8333, 0.4017], ["C", 0.0, 0.0, 0.4017], ["C", 0.1667, 0.3333, 0.4017], ["C", 0.3333, 0.6667, 0.4017], ["C", 0.3333, 0.1667, 0.4017], ["C", 0.5, 0.5, 0.4017], ["C", 0.6667, 0.8333, 0.4017], ["C", 0.5, 1.0, 0.4017], ["C", 0.6667, 0.3333, 0.4017], ["C", 0.8333, 0.6667, 0.4017], ["C", 0.8333, 0.1667, 0.4017], ["Si", 1.0, 0.5, 0.3622], ["Si", 0.1667, 0.8333, 0.3622], ["Si", 0.0, 0.0, 0.3622], ["Si", 0.1667, 0.3333, 0.3622], ["Si", 0.3333, 0.6667, 0.3622], ["Si", 0.3333, 0.1667, 0.3622], ["Si", 0.5, 0.5, 0.3622], ["Si", 0.6667, 0.8333, 0.3622], ["Si", 0.5, 1.0, 0.3622], ["Si", 0.6667, 0.3333, 0.3622], ["Si", 0.8333, 0.6667, 0.3622], ["Si", 0.8333, 0.1667, 0.3622], ["C", 0.1667, 0.6667, 0.349], ["C", 0.3333, 0.0, 0.349], ["C", 0.1667, 0.1667, 0.349], ["C", 0.3333, 0.5, 0.349], ["C", 0.5, 0.8333, 0.349], ["C", 0.5, 0.3333, 0.349], ["C", 0.6667, 0.6667, 0.349], ["C", 0.8333, 0.0, 0.349], ["C", 0.6667, 0.1667, 0.349], ["C", 0.8333, 0.5, 0.349], ["C", 0.0, 0.8333, 0.349], ["C", 0.0, 0.3333, 0.349], ["H", 0.1667, 0.6667, 0.3266], ["H", 0.3333, 0.0, 0.3266], ["H", 0.1667, 0.1667, 0.3266], ["H", 0.3333, 0.5, 0.3266], ["H", 0.5, 0.8333, 0.3266], ["H", 0.5, 0.3333, 0.3266], ["H", 0.6667, 0.6667, 0.3266], ["H", 0.8333, 0.0, 0.3266], ["H", 0.6667, 0.1667, 0.3266], ["H", 0.8333, 0.5, 0.3266], ["H", 0.0, 0.8333, 0.3266], ["H", 0.0, 0.3333, 0.3266], ["Si", 0.0014, 0.5039, 0.9989], ["Si", 0.1684, 0.8353, 0.0022], ["Si", 0.0012, 0.005, 0.0005], ["Si", 0.167, 0.3358, 0.0007], ["Si", 0.3351, 0.6688, 0.0006], ["Si", 0.3359, 0.1702, 0.9993], ["Si", 0.5023, 0.502, 0.9999], ["Si", 0.6627, 0.8351, 0.9992], ["Si", 0.5014, 0.0024, 0.0012], ["Si", 0.667, 0.3353, 0.0009], ["Si", 0.8323, 0.669, 0.9993], ["Si", 0.8381, 0.1693, 0.9989], ["C", 0.1677, 0.6676, 0.0131], ["C", 0.3348, 0.003, 0.0132], ["C", 0.1678, 0.1687, 0.0131], ["C", 0.3351, 0.5021, 0.0126], ["C", 0.4992, 0.8351, 0.014], ["C", 0.4999, 0.3351, 0.0137], ["C", 0.6673, 0.6703, 0.0127], ["C", 0.8327, 0.0005, 0.0125], ["C", 0.6697, 0.1682, 0.0125], ["C", 0.8361, 0.5043, 0.0128], ["C", 0.9997, 0.8361, 0.0129], ["C", 0.0006, 0.3376, 0.0129], ["Si", 0.1667, 0.6663, 0.0528], ["Si", 0.3339, 0.0009, 0.0528], ["Si", 0.1669, 0.167, 0.0526], ["Si", 0.3339, 0.5003, 0.0525], ["Si", 0.5, 0.8335, 0.0529], ["Si", 0.4997, 0.3337, 0.0527], ["Si", 0.6669, 0.6673, 0.0523], ["Si", 0.833, 0.9999, 0.0523], ["Si", 0.6676, 0.1669, 0.0524], ["Si", 0.8341, 0.501, 0.0524], ["Si", 0.9993, 0.8337, 0.0527], ["Si", 0.9996, 0.3342, 0.0524], ["C", 0.1667, 0.5, 0.0656], ["C", 0.3333, 0.8333, 0.0656], ["C", 0.1667, 1.0, 0.0656], ["C", 0.3333, 0.3333, 0.0656], ["C", 0.5, 0.6667, 0.0656], ["C", 0.5, 0.1667, 0.0656], ["C", 0.6667, 0.5, 0.0656], ["C", 0.8333, 0.8333, 0.0656], ["C", 0.6667, 1.0, 0.0656], ["C", 0.8333, 0.3333, 0.0656], ["C", 0.0, 0.6667, 0.0656], ["C", 0.0, 0.1667, 0.0656], ["Si", 0.1667, 0.5, 0.1052], ["Si", 0.3333, 0.8333, 0.1052], ["Si", 0.1667, 1.0, 0.1052], ["Si", 0.3333, 0.3333, 0.1052], ["Si", 0.5, 0.6667, 0.1052], ["Si", 0.5, 0.1667, 0.1052], ["Si", 0.6667, 0.5, 0.1052], ["Si", 0.8333, 0.8333, 0.1052], ["Si", 0.6667, 1.0, 0.1052], ["Si", 0.8333, 0.3333, 0.1052], ["Si", 0.0, 0.6667, 0.1052], ["Si", 0.0, 0.1667, 0.1052], ["C", 0.1667, 0.6667, 0.1184], ["C", 0.3333, 0.0, 0.1184], ["C", 0.1667, 0.1667, 0.1184], ["C", 0.3333, 0.5, 0.1184], ["C", 0.5, 0.8333, 0.1184], ["C", 0.5, 0.3333, 0.1184], ["C", 0.6667, 0.6667, 0.1184], ["C", 0.8333, 0.0, 0.1184], ["C", 0.6667, 0.1667, 0.1184], ["C", 0.8333, 0.5, 0.1184], ["C", 0.0, 0.8333, 0.1184], ["C", 0.0, 0.3333, 0.1184], ["Si", 0.1667, 0.6667, 0.1578], ["Si", 0.3333, 0.0, 0.1578], ["Si", 0.1667, 0.1667, 0.1578], ["Si", 0.3333, 0.5, 0.1578], ["Si", 0.5, 0.8333, 0.1578], ["Si", 0.5, 0.3333, 0.1578], ["Si", 0.6667, 0.6667, 0.1578], ["Si", 0.8333, 0.0, 0.1578], ["Si", 0.6667, 0.1667, 0.1578], ["Si", 0.8333, 0.5, 0.1578], ["Si", 0.0, 0.8333, 0.1578], ["Si", 0.0, 0.3333, 0.1578], ["C", 1.0, 0.5, 0.1709], ["C", 0.1667, 0.8333, 0.1709], ["C", 0.0, 0.0, 0.1709], ["C", 0.1667, 0.3333, 0.1709], ["C", 0.3333, 0.6667, 0.1709], ["C", 0.3333, 0.1667, 0.1709], ["C", 0.5, 0.5, 0.1709], ["C", 0.6667, 0.8333, 0.1709], ["C", 0.5, 1.0, 0.1709], ["C", 0.6667, 0.3333, 0.1709], ["C", 0.8333, 0.6667, 0.1709], ["C", 0.8333, 0.1667, 0.1709], ["Si", 1.0, 0.5, 0.2104], ["Si", 0.1667, 0.8333, 0.2104], ["Si", 0.0, 0.0, 0.2104], ["Si", 0.1667, 0.3333, 0.2104], ["Si", 0.3333, 0.6667, 0.2104], ["Si", 0.3333, 0.1667, 0.2104], ["Si", 0.5, 0.5, 0.2104], ["Si", 0.6667, 0.8333, 0.2104], ["Si", 0.5, 1.0, 0.2104], ["Si", 0.6667, 0.3333, 0.2104], ["Si", 0.8333, 0.6667, 0.2104], ["Si", 0.8333, 0.1667, 0.2104], ["C", 0.1667, 0.6667, 0.2236], ["C", 0.3333, 0.0, 0.2236], ["C", 0.1667, 0.1667, 0.2236], ["C", 0.3333, 0.5, 0.2236], ["C", 0.5, 0.8333, 0.2236], ["C", 0.5, 0.3333, 0.2236], ["C", 0.6667, 0.6667, 0.2236], ["C", 0.8333, 0.0, 0.2236], ["C", 0.6667, 0.1667, 0.2236], ["C", 0.8333, 0.5, 0.2236], ["C", 0.0, 0.8333, 0.2236], ["C", 0.0, 0.3333, 0.2236], ["H", 0.1667, 0.6667, 0.246], ["H", 0.3333, 0.0, 0.246], ["H", 0.1667, 0.1667, 0.246], ["H", 0.3333, 0.5, 0.246], ["H", 0.5, 0.8333, 0.246], ["H", 0.5, 0.3333, 0.246], ["H", 0.6667, 0.6667, 0.246], ["H", 0.8333, 0.0, 0.246], ["H", 0.6667, 0.1667, 0.246], ["H", 0.8333, 0.5, 0.246], ["H", 0.0, 0.8333, 0.246], ["H", 0.0, 0.3333, 0.246], ["Nb", 0.9434, 0.638, 0.772], ["O", 0.8568, 0.68, 0.6063], ["O", 0.8819, 0.2274, 0.7742], ["O", 0.1525, 0.8294, 0.6059], ["O", 0.0351, 0.9972, 0.8423], ["Nb", 0.9777, 0.3552, 0.6368], ["O", 0.2408, 0.0597, 0.7979], ["O", 0.1568, 0.8307, 0.9676], ["O", 0.8931, 0.038, 0.9155], ["O", 0.7145, 0.1577, 0.882], ["O", 0.117, 0.115, 0.7403], ["O", 0.6429, 0.498, 0.6526], ["O", 0.6805, 0.6721, 0.704], ["O", 0.1877, 0.2251, 0.9189], ["Nb", 0.3295, 0.5037, 0.6349], ["O", 0.7715, 0.9156, 0.8619], ["O", 0.6779, 0.8219, 0.7576], ["O", 0.164, 0.4739, 0.6545], ["O", 0.0524, 0.7363, 0.8579], ["O", 0.908, 0.5232, 0.8071], ["O", 0.0686, 0.8244, 0.7528], ["Nb", 0.4787, 0.8555, 0.6372], ["O", 0.6481, 0.3372, 0.6066], ["O", 0.3417, 0.6783, 0.9658], ["O", 0.1715, 0.9694, 0.9173], ["O", 0.8638, 0.1695, 0.9654], ["Nb", 0.0127, 0.8245, 0.6312], ["Ta", 0.7632, 0.0195, 0.7778], ["Ta", 0.5763, 0.0522, 0.7284], ["N", 0.9263, 0.985, 0.7856], ["Nb", 0.0965, 0.9949, 0.77], ["O", 0.4828, 0.4887, 0.6064], ["Ta", 0.0148, 0.8404, 0.947], ["O", 0.9852, 0.9807, 0.6079], ["O", 0.1231, 0.6066, 0.8976], ["Nb", 0.1947, 0.9123, 0.8276], ["N", 0.486, 0.1912, 0.6605], ["Nb", 0.9817, 0.5052, 0.9243], ["O", 0.3294, 0.8301, 0.9187], ["Nb", 0.7036, 0.8499, 0.7201], ["O", 0.9897, 0.7189, 0.9158], ["O", 0.4889, 0.9806, 0.6068], ["Nb", 0.9042, 0.3127, 0.7378], ["O", 0.3644, 0.8886, 0.6608], ["Nb", 0.6117, 0.2728, 0.8854], ["N", 0.3404, 0.1706, 0.9636], ["Nb", 0.8661, 0.8968, 0.8252], ["Ta", 0.0237, 0.2041, 0.9386], ["O", 0.6633, 0.9772, 0.6541], ["N", 0.8352, 0.6764, 0.9621], ["O", 0.6355, 0.8363, 0.9655], ["O", 0.1753, 0.3625, 0.6068], ["Nb", 0.7421, 0.0019, 0.891], ["Ta", 0.0564, 0.1415, 0.7022], ["O", 0.467, 0.6796, 0.6527], ["Ta", 0.185, 0.8199, 0.894], ["O", 0.2882, 0.9496, 0.8653], ["O", 0.7794, 0.0626, 0.7319], ["Nb", 0.8337, 0.0196, 0.6336], ["Ta", 0.6594, 0.482, 0.9444], ["O", 0.9472, 0.6846, 0.6629], ["O", 0.5212, 0.3769, 0.9137], ["O", 0.6696, 0.8607, 0.6071], ["O", 0.1559, 0.9603, 0.6539], ["O", 0.0119, 0.5178, 0.964], ["O", 0.5706, 0.0186, 0.7659], ["O", 0.9902, 0.4847, 0.6072], ["O", 0.7664, 0.6907, 0.8353], ["O", 0.2691, 0.8194, 0.8127], ["N", 0.0382, 0.3015, 0.7148], ["O", 0.35, 0.677, 0.6072], ["N", 0.6663, 0.3489, 0.966], ["O", 0.9741, 0.1516, 0.6599], ["O", 0.1569, 0.3265, 0.967], ["O", 0.9898, 0.3355, 0.9183], ["O", 0.007, 0.0068, 0.9647], ["O", 0.4965, 0.9922, 0.9664], ["O", 0.7096, 0.2529, 0.7235], ["Nb", 0.8773, 0.5991, 0.8396], ["O", 0.4003, 0.0325, 0.7146], ["O", 0.9772, 0.5087, 0.7482], ["Ta", 0.497, 0.3191, 0.6318], ["O", 0.5473, 0.8744, 0.7097], ["O", 0.79, 0.4463, 0.9162], ["O", 0.5013, 0.2419, 0.8575], ["Nb", 0.3294, 0.0509, 0.678], ["Nb", 0.7646, 0.6623, 0.6698], ["O", 0.8556, 0.3543, 0.66], ["O", 0.0008, 0.8003, 0.806], ["O", 0.3495, 0.1833, 0.6065], ["Nb", 0.342, 0.1815, 0.9263], ["O", 0.7806, 0.4481, 0.863], ["O", 0.2324, 0.1579, 0.6907], ["O", 0.5837, 0.8583, 0.9105], ["N", 0.8564, 0.1708, 0.6094], ["O", 0.474, 0.124, 0.9104], ["Nb", 0.4744, 0.8393, 0.9439], ["O", 0.3608, 0.3672, 0.6513], ["O", 0.5205, 0.5103, 0.9657], ["O", 0.7184, 0.9653, 0.8143], ["O", 0.7746, 0.6037, 0.7634], ["O", 0.8979, 0.9462, 0.7033], ["O", 0.8275, 0.8303, 0.6487]]}, "structure_after_r2scan": {"lattice_angstrom": [[9.228, 5.328, 0.0], [-9.228, 5.328, 0.0], [0.0, 0.0, 47.861]], "sites_fractional": [["Si", 0.9981, 0.4986, 0.5723], ["Si", 0.1659, 0.8322, 0.5713], ["Si", 0.9984, 0.9964, 0.5727], ["Si", 0.1682, 0.3376, 0.5726], ["Si", 0.3361, 0.668, 0.5724], ["Si", 0.3347, 0.1678, 0.5723], ["Si", 0.4979, 0.4983, 0.5721], ["Si", 0.6669, 0.8358, 0.5731], ["Si", 0.4992, 0.997, 0.5727], ["Si", 0.6645, 0.3335, 0.5724], ["Si", 0.8351, 0.666, 0.5723], ["Si", 0.838, 0.1675, 0.5734], ["C", 0.1671, 0.6655, 0.5599], ["C", 0.3337, 1.0, 0.5597], ["C", 0.1655, 0.1666, 0.5608], ["C", 0.3341, 0.5015, 0.5589], ["C", 0.5007, 0.8331, 0.559], ["C", 0.4995, 0.3334, 0.5585], ["C", 0.6669, 0.6672, 0.5606], ["C", 0.8345, 1.0, 0.5596], ["C", 0.668, 0.1662, 0.5609], ["C", 0.8323, 0.4986, 0.5593], ["C", 0.0004, 0.8334, 0.5586], ["C", 0.0006, 0.3338, 0.5592], ["Si", 0.1667, 0.6661, 0.5201], ["Si", 0.3335, 0.0001, 0.5201], ["Si", 0.1661, 0.1665, 0.5205], ["Si", 0.3334, 0.5004, 0.5199], ["Si", 0.5001, 0.8331, 0.5199], ["Si", 0.4999, 0.3334, 0.5197], ["Si", 0.6666, 0.6668, 0.5205], ["Si", 0.8336, 0.0, 0.5202], ["Si", 0.6671, 0.1665, 0.5206], ["Si", 0.8329, 0.4996, 0.52], ["Si", 0.9999, 0.8336, 0.5197], ["Si", 0.9998, 0.3332, 0.52], ["C", 0.1667, 0.5, 0.5069], ["C", 0.3333, 0.8333, 0.5069], ["C", 0.1667, 1.0, 0.5069], ["C", 0.3333, 0.3333, 0.5069], ["C", 0.5, 0.6667, 0.5069], ["C", 0.5, 0.1667, 0.5069], ["C", 0.6667, 0.5, 0.5069], ["C", 0.8333, 0.8333, 0.5069], ["C", 0.6667, 1.0, 0.5069], ["C", 0.8333, 0.3333, 0.5069], ["C", 0.0, 0.6667, 0.5069], ["C", 0.0, 0.1667, 0.5069], ["Si", 0.1667, 0.5, 0.4674], ["Si", 0.3333, 0.8333, 0.4674], ["Si", 0.1667, 1.0, 0.4674], ["Si", 0.3333, 0.3333, 0.4674], ["Si", 0.5, 0.6667, 0.4674], ["Si", 0.5, 0.1667, 0.4674], ["Si", 0.6667, 0.5, 0.4674], ["Si", 0.8333, 0.8333, 0.4674], ["Si", 0.6667, 1.0, 0.4674], ["Si", 0.8333, 0.3333, 0.4674], ["Si", 0.0, 0.6667, 0.4674], ["Si", 0.0, 0.1667, 0.4674], ["C", 0.1667, 0.6667, 0.4542], ["C", 0.3333, 0.0, 0.4542], ["C", 0.1667, 0.1667, 0.4542], ["C", 0.3333, 0.5, 0.4542], ["C", 0.5, 0.8333, 0.4542], ["C", 0.5, 0.3333, 0.4542], ["C", 0.6667, 0.6667, 0.4542], ["C", 0.8333, 0.0, 0.4542], ["C", 0.6667, 0.1667, 0.4542], ["C", 0.8333, 0.5, 0.4542], ["C", 0.0, 0.8333, 0.4542], ["C", 0.0, 0.3333, 0.4542], ["Si", 0.1667, 0.6667, 0.4147], ["Si", 0.3333, 0.0, 0.4147], ["Si", 0.1667, 0.1667, 0.4147], ["Si", 0.3333, 0.5, 0.4147], ["Si", 0.5, 0.8333, 0.4147], ["Si", 0.5, 0.3333, 0.4147], ["Si", 0.6667, 0.6667, 0.4147], ["Si", 0.8333, 0.0, 0.4147], ["Si", 0.6667, 0.1667, 0.4147], ["Si", 0.8333, 0.5, 0.4147], ["Si", 0.0, 0.8333, 0.4147], ["Si", 0.0, 0.3333, 0.4147], ["C", 1.0, 0.5, 0.4017], ["C", 0.1667, 0.8333, 0.4017], ["C", 0.0, 0.0, 0.4017], ["C", 0.1667, 0.3333, 0.4017], ["C", 0.3333, 0.6667, 0.4017], ["C", 0.3333, 0.1667, 0.4017], ["C", 0.5, 0.5, 0.4017], ["C", 0.6667, 0.8333, 0.4017], ["C", 0.5, 1.0, 0.4017], ["C", 0.6667, 0.3333, 0.4017], ["C", 0.8333, 0.6667, 0.4017], ["C", 0.8333, 0.1667, 0.4017], ["Si", 1.0, 0.5, 0.3622], ["Si", 0.1667, 0.8333, 0.3622], ["Si", 0.0, 0.0, 0.3622], ["Si", 0.1667, 0.3333, 0.3622], ["Si", 0.3333, 0.6667, 0.3622], ["Si", 0.3333, 0.1667, 0.3622], ["Si", 0.5, 0.5, 0.3622], ["Si", 0.6667, 0.8333, 0.3622], ["Si", 0.5, 1.0, 0.3622], ["Si", 0.6667, 0.3333, 0.3622], ["Si", 0.8333, 0.6667, 0.3622], ["Si", 0.8333, 0.1667, 0.3622], ["C", 0.1667, 0.6667, 0.349], ["C", 0.3333, 0.0, 0.349], ["C", 0.1667, 0.1667, 0.349], ["C", 0.3333, 0.5, 0.349], ["C", 0.5, 0.8333, 0.349], ["C", 0.5, 0.3333, 0.349], ["C", 0.6667, 0.6667, 0.349], ["C", 0.8333, 0.0, 0.349], ["C", 0.6667, 0.1667, 0.349], ["C", 0.8333, 0.5, 0.349], ["C", 0.0, 0.8333, 0.349], ["C", 0.0, 0.3333, 0.349], ["H", 0.1667, 0.6667, 0.3266], ["H", 0.3333, 0.0, 0.3266], ["H", 0.1667, 0.1667, 0.3266], ["H", 0.3333, 0.5, 0.3266], ["H", 0.5, 0.8333, 0.3266], ["H", 0.5, 0.3333, 0.3266], ["H", 0.6667, 0.6667, 0.3266], ["H", 0.8333, 0.0, 0.3266], ["H", 0.6667, 0.1667, 0.3266], ["H", 0.8333, 0.5, 0.3266], ["H", 0.0, 0.8333, 0.3266], ["H", 0.0, 0.3333, 0.3266], ["Si", 0.9998, 0.5003, 0.9991], ["Si", 0.1665, 0.8324, 0.0021], ["Si", 0.9999, 0.0019, 0.0006], ["Si", 0.1653, 0.3326, 0.0006], ["Si", 0.3334, 0.6659, 0.0008], ["Si", 0.3338, 0.1669, 0.9992], ["Si", 0.501, 0.4994, 0.9998], ["Si", 0.6616, 0.8325, 0.9994], ["Si", 0.4997, 0.9993, 0.0009], ["Si", 0.6654, 0.3325, 0.0009], ["Si", 0.8301, 0.6655, 0.9992], ["Si", 0.8366, 0.1662, 0.9991], ["C", 0.1661, 0.6652, 0.013], ["C", 0.3333, 0.0001, 0.0131], ["C", 0.1665, 0.1663, 0.0132], ["C", 0.3337, 0.4992, 0.0125], ["C", 0.4979, 0.8327, 0.0141], ["C", 0.4983, 0.3325, 0.0135], ["C", 0.6658, 0.6676, 0.0127], ["C", 0.8317, 0.9979, 0.0127], ["C", 0.6683, 0.1656, 0.0124], ["C", 0.8346, 0.5013, 0.0128], ["C", 0.9984, 0.8334, 0.013], ["C", 0.9996, 0.3348, 0.013], ["Si", 0.1665, 0.6659, 0.0527], ["Si", 0.3336, 0.0003, 0.0527], ["Si", 0.1668, 0.1665, 0.0526], ["Si", 0.3336, 0.4998, 0.0524], ["Si", 0.4997, 0.8331, 0.0529], ["Si", 0.4992, 0.3331, 0.0526], ["Si", 0.6667, 0.6669, 0.0523], ["Si", 0.8328, 0.9994, 0.0523], ["Si", 0.6673, 0.1663, 0.0523], ["Si", 0.8338, 0.5005, 0.0523], ["Si", 0.9989, 0.8331, 0.0527], ["Si", 0.9995, 0.3337, 0.0524], ["C", 0.1667, 0.5, 0.0656], ["C", 0.3333, 0.8333, 0.0656], ["C", 0.1667, 1.0, 0.0656], ["C", 0.3333, 0.3333, 0.0656], ["C", 0.5, 0.6667, 0.0656], ["C", 0.5, 0.1667, 0.0656], ["C", 0.6667, 0.5, 0.0656], ["C", 0.8333, 0.8333, 0.0656], ["C", 0.6667, 1.0, 0.0656], ["C", 0.8333, 0.3333, 0.0656], ["C", 0.0, 0.6667, 0.0656], ["C", 0.0, 0.1667, 0.0656], ["Si", 0.1667, 0.5, 0.1052], ["Si", 0.3333, 0.8333, 0.1052], ["Si", 0.1667, 1.0, 0.1052], ["Si", 0.3333, 0.3333, 0.1052], ["Si", 0.5, 0.6667, 0.1052], ["Si", 0.5, 0.1667, 0.1052], ["Si", 0.6667, 0.5, 0.1052], ["Si", 0.8333, 0.8333, 0.1052], ["Si", 0.6667, 1.0, 0.1052], ["Si", 0.8333, 0.3333, 0.1052], ["Si", 0.0, 0.6667, 0.1052], ["Si", 0.0, 0.1667, 0.1052], ["C", 0.1667, 0.6667, 0.1184], ["C", 0.3333, 0.0, 0.1184], ["C", 0.1667, 0.1667, 0.1184], ["C", 0.3333, 0.5, 0.1184], ["C", 0.5, 0.8333, 0.1184], ["C", 0.5, 0.3333, 0.1184], ["C", 0.6667, 0.6667, 0.1184], ["C", 0.8333, 0.0, 0.1184], ["C", 0.6667, 0.1667, 0.1184], ["C", 0.8333, 0.5, 0.1184], ["C", 0.0, 0.8333, 0.1184], ["C", 0.0, 0.3333, 0.1184], ["Si", 0.1667, 0.6667, 0.1578], ["Si", 0.3333, 0.0, 0.1578], ["Si", 0.1667, 0.1667, 0.1578], ["Si", 0.3333, 0.5, 0.1578], ["Si", 0.5, 0.8333, 0.1578], ["Si", 0.5, 0.3333, 0.1578], ["Si", 0.6667, 0.6667, 0.1578], ["Si", 0.8333, 0.0, 0.1578], ["Si", 0.6667, 0.1667, 0.1578], ["Si", 0.8333, 0.5, 0.1578], ["Si", 0.0, 0.8333, 0.1578], ["Si", 0.0, 0.3333, 0.1578], ["C", 1.0, 0.5, 0.1709], ["C", 0.1667, 0.8333, 0.1709], ["C", 0.0, 0.0, 0.1709], ["C", 0.1667, 0.3333, 0.1709], ["C", 0.3333, 0.6667, 0.1709], ["C", 0.3333, 0.1667, 0.1709], ["C", 0.5, 0.5, 0.1709], ["C", 0.6667, 0.8333, 0.1709], ["C", 0.5, 1.0, 0.1709], ["C", 0.6667, 0.3333, 0.1709], ["C", 0.8333, 0.6667, 0.1709], ["C", 0.8333, 0.1667, 0.1709], ["Si", 1.0, 0.5, 0.2104], ["Si", 0.1667, 0.8333, 0.2104], ["Si", 0.0, 0.0, 0.2104], ["Si", 0.1667, 0.3333, 0.2104], ["Si", 0.3333, 0.6667, 0.2104], ["Si", 0.3333, 0.1667, 0.2104], ["Si", 0.5, 0.5, 0.2104], ["Si", 0.6667, 0.8333, 0.2104], ["Si", 0.5, 1.0, 0.2104], ["Si", 0.6667, 0.3333, 0.2104], ["Si", 0.8333, 0.6667, 0.2104], ["Si", 0.8333, 0.1667, 0.2104], ["C", 0.1667, 0.6667, 0.2236], ["C", 0.3333, 0.0, 0.2236], ["C", 0.1667, 0.1667, 0.2236], ["C", 0.3333, 0.5, 0.2236], ["C", 0.5, 0.8333, 0.2236], ["C", 0.5, 0.3333, 0.2236], ["C", 0.6667, 0.6667, 0.2236], ["C", 0.8333, 0.0, 0.2236], ["C", 0.6667, 0.1667, 0.2236], ["C", 0.8333, 0.5, 0.2236], ["C", 0.0, 0.8333, 0.2236], ["C", 0.0, 0.3333, 0.2236], ["H", 0.1667, 0.6667, 0.246], ["H", 0.3333, 0.0, 0.246], ["H", 0.1667, 0.1667, 0.246], ["H", 0.3333, 0.5, 0.246], ["H", 0.5, 0.8333, 0.246], ["H", 0.5, 0.3333, 0.246], ["H", 0.6667, 0.6667, 0.246], ["H", 0.8333, 0.0, 0.246], ["H", 0.6667, 0.1667, 0.246], ["H", 0.8333, 0.5, 0.246], ["H", 0.0, 0.8333, 0.246], ["H", 0.0, 0.3333, 0.246], ["Nb", 0.9374, 0.6025, 0.7726], ["O", 0.8568, 0.6754, 0.6059], ["O", 0.8772, 0.1994, 0.7748], ["O", 0.1542, 0.8271, 0.6056], ["O", 0.0272, 0.9718, 0.8417], ["Nb", 0.9805, 0.3576, 0.6346], ["O", 0.2314, 0.0245, 0.798], ["O", 0.1523, 0.8272, 0.9674], ["O", 0.8882, 0.0224, 0.9165], ["O", 0.7079, 0.1382, 0.8832], ["O", 0.1143, 0.078, 0.7402], ["O", 0.6447, 0.4899, 0.6517], ["O", 0.6749, 0.6461, 0.7041], ["O", 0.183, 0.2144, 0.919], ["Nb", 0.3313, 0.4968, 0.6348], ["O", 0.7696, 0.8978, 0.8627], ["O", 0.6668, 0.7942, 0.7579], ["O", 0.1637, 0.4658, 0.654], ["O", 0.0389, 0.7169, 0.8592], ["O", 0.9004, 0.4955, 0.8085], ["O", 0.0589, 0.7889, 0.7535], ["Nb", 0.4814, 0.8489, 0.6361], ["O", 0.6476, 0.3335, 0.6063], ["O", 0.339, 0.672, 0.9661], ["O", 0.1645, 0.9559, 0.9165], ["O", 0.8606, 0.1638, 0.9656], ["Nb", 0.0125, 0.8178, 0.6304], ["Ta", 0.7547, 0.9928, 0.7777], ["Ta", 0.5782, 0.0299, 0.7266], ["N", 0.9153, 0.953, 0.7851], ["Nb", 0.0865, 0.9603, 0.7701], ["O", 0.48, 0.483, 0.6062], ["Ta", 0.0095, 0.8331, 0.9467], ["O", 0.9835, 0.9746, 0.6079], ["O", 0.1211, 0.5936, 0.8981], ["Nb", 0.1827, 0.8793, 0.8277], ["N", 0.4845, 0.1783, 0.6593], ["Nb", 0.9778, 0.4921, 0.9246], ["O", 0.3264, 0.8195, 0.9191], ["Nb", 0.7019, 0.822, 0.7205], ["O", 0.9864, 0.7039, 0.9168], ["O", 0.4897, 0.9771, 0.6067], ["Nb", 0.9055, 0.2822, 0.738], ["O", 0.3611, 0.8746, 0.6596], ["Nb", 0.6058, 0.2541, 0.8863], ["N", 0.3352, 0.1636, 0.9636], ["Nb", 0.8572, 0.8712, 0.8252], ["Ta", 0.0194, 0.1924, 0.9393], ["O", 0.6639, 0.9732, 0.6536], ["N", 0.8315, 0.6703, 0.9621], ["O", 0.6353, 0.8322, 0.9657], ["O", 0.1742, 0.3607, 0.6065], ["Nb", 0.7376, 0.9834, 0.8914], ["Ta", 0.055, 0.1136, 0.7017], ["O", 0.4705, 0.6726, 0.6518], ["Ta", 0.1801, 0.8039, 0.8943], ["O", 0.2851, 0.9231, 0.8644], ["O", 0.783, 0.0374, 0.7321], ["Nb", 0.8348, 0.0117, 0.6338], ["Ta", 0.6554, 0.4749, 0.9442], ["O", 0.949, 0.6739, 0.6612], ["O", 0.5162, 0.3636, 0.9136], ["O", 0.6693, 0.8565, 0.6071], ["O", 0.1529, 0.9513, 0.654], ["O", 0.0079, 0.5096, 0.9642], ["O", 0.5669, 0.9937, 0.7641], ["O", 0.9885, 0.4885, 0.6066], ["O", 0.7532, 0.6659, 0.8358], ["O", 0.2409, 0.7723, 0.8126], ["N", 0.0437, 0.275, 0.7156], ["O", 0.3504, 0.6729, 0.607], ["N", 0.6636, 0.3447, 0.966], ["O", 0.9722, 0.1196, 0.6619], ["O", 0.1544, 0.3211, 0.9668], ["O", 0.9841, 0.3214, 0.9182], ["O", 0.005, 0.0021, 0.9649], ["O", 0.4953, 0.9877, 0.9662], ["O", 0.7179, 0.2295, 0.7217], ["Nb", 0.8673, 0.5778, 0.8398], ["O", 0.4052, 0.0163, 0.7132], ["O", 0.9744, 0.4763, 0.7492], ["Ta", 0.4953, 0.3104, 0.6315], ["O", 0.5521, 0.8544, 0.7083], ["O", 0.7867, 0.4331, 0.9164], ["O", 0.4941, 0.2184, 0.8585], ["Nb", 0.3307, 0.0358, 0.6771], ["Nb", 0.7672, 0.6501, 0.6697], ["O", 0.8569, 0.3414, 0.6591], ["O", 0.9856, 0.7695, 0.8067], ["O", 0.3473, 0.1779, 0.6063], ["Nb", 0.3368, 0.1705, 0.9263], ["O", 0.7695, 0.4287, 0.8636], ["O", 0.2363, 0.1437, 0.6914], ["O", 0.5792, 0.8406, 0.9111], ["N", 0.8624, 0.1672, 0.6097], ["O", 0.4667, 0.1079, 0.9116], ["Nb", 0.4725, 0.832, 0.9444], ["O", 0.3596, 0.3576, 0.6513], ["O", 0.519, 0.5047, 0.9656], ["O", 0.7136, 0.9421, 0.8146], ["O", 0.7684, 0.5659, 0.7634], ["O", 0.8968, 0.9135, 0.7042], ["O", 0.821, 0.816, 0.6486]]}, "definitions": "The barrier for holes is the channel's valence edge less the insulator's, and that for electrons is the insulator's conduction edge less the channel's. By our own rule, the glass's valence edge passes over one filled level for every 20 anions, which in oxides usually puts it 0.2 to 0.7 eV under the highest, and with nitrogen can put it further. Its conduction edge passes over up to as many empty levels that are spread over fewer than ten atoms.", "run_times": ["r²SCAN and HSE06 on the channel's crystal (8 atoms): 8 s on 16 vCPUs (Intel Xeon).", "melt, quench and vibrations of the glass with PET-MAD, 6 runs (101 atoms): 1,889 to 2,760 s each on 4 vCPUs (AMD EPYC).", "r²SCAN relaxation of the glass in the DFT code, 6 runs (101 atoms): 226 to 754 s each on 16 vCPUs (Intel Xeon).", "levels of the glass in the DFT code, once with HSE06 and twice with dielectric-dependent PBE0, 6 runs (101 atoms): 436 to 620 s each on 16 vCPUs (Intel Xeon).", "melt and quench of the insulator on the channel with PET-MAD, 10 runs (271 atoms): 538 to 1,910 s each on 16 vCPUs (AMD EPYC, Intel Xeon).", "r²SCAN relaxation of the stack in the DFT code, 10 runs (367 atoms): 286 to 766 s each on 16 vCPUs (Intel Xeon)."]}